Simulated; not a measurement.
{"formula": "SnO2", "space_group": "P4_2/mnm", "property": "relaxed structure and ground state", "method": {"name": "MS2", "program": "VASP 6.6.1", "in_general": "The crystal is relaxed with density functional theory in VASP, a plane-wave PAW code, using MS2, a meta-GGA functional, with spin. DFT starts from a learned potential's guess (PET-MAD or PET-OMat) where that lies near the starting structure, and from the starting structure too where the guess goes far. A few collinear magnetic orders are tried wherever a moment survives, and the relaxation keeps the starting symmetry unless such an order lowers it. All this is at 0 K, for perfectly ordered crystals, without zero-point energy, spin–orbit coupling, a Hubbard U or long-range dispersion forces. VASP gives the energies, forces and stresses, and our own optimiser moves the atoms and the cell, with the stress corrected for the finite cutoff. In our tests, runs on one structure settled in states up to 0.17 eV per atom apart, and volumes were up to 8% too small."}, "values": {"volume_Å3_per_atom": 12.16, "density_g_per_cm3": 6.86, "formation_energy_eV_per_atom": -1.766, "band_gap_eV": 1.37, "least_direct_gap_eV": 1.37, "magnetic_order": "none"}, "structure": {"cell": {"a": 4.769, "c": 3.207}, "sites": [["Sn", "2a", 0, 0, 0], ["O", "4f", 0.3062, 0.3062, 0]], "relaxed_in": "MS2", "starting_structure": "a measured one from the Crystallography Open Database", "before_relaxation": {"space_group": "P4_2/mnm", "cell": {"a": 4.737, "c": 3.186}, "sites": [["Sn", "2a", 0, 0, 0], ["O", "4f", 0.3056, 0.3056, 0]]}}, "measured": ["Measured at an unlisted temperature: a = 4.737 Å and c = 3.186 Å (Bolzan et al., Acta Crystallographica B, 1997; COD 2101853). The relaxed volume is 2.0% larger. In the measured cell, the relaxed fractional coordinates put every atom within 0.01 Å of its measured place."], "notes_on_the_results": {"notes": ["Relaxed SnO₂: space group P4_2/mnm, 6 atoms in the primitive cell, 12.16 Å³ per atom, 6.86 g/cm³", "Neighbours: Sn has 6 O at 2.07 Å [SnO₆ octahedron, angles 78 to 102°]. O has 3 Sn at 2.07 Å. The shortest Sn–Sn distance is 3.21 Å.", "Formation energy: −1.766 eV per atom, from white Sn (space group I4_1/amd; MS2 puts this form 43 meV per atom lower than grey Sn) and O₂ molecules.", "Magnetism: no moments survive from a start with parallel spins.", "Band gap (MS2): 1.37 eV, direct, at Γ."]}, "run_times": {"this_calculation": ["VASP, MS2 single point, 2 runs (6 atoms): 68 s (300 k-points) and 72 s (72 k-points, spin-polarised, light settings) on 4 vCPUs (AMD EPYC).", "The learned potential PET-OMat, finite-difference Hessian to precondition DFT's relaxation (6 atoms): 8 s on 4 vCPUs (AMD EPYC).", "VASP, MS2 relaxation (6 atoms, 72 k-points, 3 steps): 2.0 min on 4 vCPUs (AMD EPYC).", "VASP, MS2 single point with band energies (6 atoms, 175 k-points, bands at 96 k-points): 4.4 min on 4 vCPUs (AMD EPYC).", "Together these used 36 vCPU-minutes."]}}